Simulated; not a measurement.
{"series": "Capture at the levels of Au_Si–F_i in silicon", "what_changes": "the charge", "about": "These values are gathered from the members' own records, and the series may have further members that aren't given here. A pair of members is compared in the methods that have both. The methods disagree on it if two put it in opposite orders, each by more than any stated margin, and it's otherwise too close to tell if one is within that margin. Signs are counted likewise. A percentage is null where the mean size is within the margin. Agreement between methods doesn't show that they're right.", "quantities": [{"quantity": "the level above the valence band, in eV", "methods_and_checks": ["DFT, in supercells of 120 to 224 sites, with the screened hybrid HSE06, r²SCAN with 1/ε∞ of exact exchange (DD-r²SCAN), the middle-range hybrid HISS and plain r²SCAN. Each has its own band edges and its own curves, along the line between the two charges' minima. A small v is a vacancy. HSE06's levels passed their lab check, missing 55 measured ones, mostly in Si, Ge and GaN, by 0.13 eV on average (10% of the gap), while HISS's and r²SCAN's failed it. HSE06's differences within a host missed by 0.14 eV, nearly their own mean size, its only three in oxides were about 0.4 eV too shallow, and no gate oxide or silicon nitride was checked."], "members": [{"member": "(+2/+1)", "note": "Its own record has further notes. In Au_Si–F_i(+2), Au has left its site. In Au_Si–F_i(+1), Au has left its site. It's outside the gap in r²SCAN.", "HSE06": 0.14, "HISS": 0.23, "r²SCAN": -0.05}, {"member": "(+1/0)", "note": "Its own record has further notes. In Au_Si–F_i(+1), Au has left its site. In Au_Si–F_i(0), Au has left its site.", "HSE06": 0.39, "DD-r²SCAN": 0.34, "HISS": 0.49, "r²SCAN": 0.2}, {"member": "(0/-1)", "note": "Its own record has further notes. In Au_Si–F_i(0), Au has left its site.", "HSE06": 0.89, "DD-r²SCAN": 0.86, "HISS": 1.08, "r²SCAN": 0.67}]}, {"quantity": "the mean of the two charges' relaxation energies, in eV", "methods_and_checks": ["DFT, in supercells of 120 to 224 sites, with the screened hybrid HSE06, r²SCAN with 1/ε∞ of exact exchange (DD-r²SCAN), the middle-range hybrid HISS and plain r²SCAN. Each has its own band edges and its own curves, along the line between the two charges' minima. A small v is a vacancy. These missed their lab check: 20 in HSE06, mostly in GaN, were too large by 0.17 eV on average (53% of their mean), as an offset and not a factor, though changes within a host were good to 28%."], "members": [{"member": "(+2/+1)", "note": "Its own record has further notes. In Au_Si–F_i(+2), Au has left its site. In Au_Si–F_i(+1), Au has left its site.", "HISS": 0.12, "r²SCAN": 0.07}, {"member": "(+1/0)", "note": "Its own record has further notes. In Au_Si–F_i(+1), Au has left its site. In Au_Si–F_i(0), Au has left its site.", "HISS": 0.12, "r²SCAN": 0.07}, {"member": "(0/-1)", "note": "Its own record has further notes. In Au_Si–F_i(0), Au has left its site.", "HSE06": 0.2, "DD-r²SCAN": 0.2, "HISS": 0.23, "r²SCAN": 0.16}]}, {"quantity": "the classical barrier to capturing an electron, in eV, where the level is in the gap and the curves give one under 2.5", "methods_and_checks": ["DFT, in supercells of 120 to 224 sites, with the screened hybrid HSE06, r²SCAN with 1/ε∞ of exact exchange (DD-r²SCAN), the middle-range hybrid HISS and plain r²SCAN. Each has its own band edges and its own curves, along the line between the two charges' minima. A small v is a vacancy. These missed their lab check: half of 16 in HSE06 were 0.12 to 2.3 eV where the measured activation energy is under 0.09, so a high one doesn't show that the real capture is slow."], "members": [{"member": "(+2/+1)", "note": "Its own record has further notes. In Au_Si–F_i(+2), Au has left its site. In Au_Si–F_i(+1), Au has left its site. HSE06's rests on an extended curve."}, {"member": "(+1/0)", "note": "Its own record has further notes. In Au_Si–F_i(+1), Au has left its site. In Au_Si–F_i(0), Au has left its site. HSE06's and HISS's rest on an extended curve."}, {"member": "(0/-1)", "note": "Its own record has further notes. In Au_Si–F_i(0), Au has left its site. HISS's rests on an extended curve.", "HSE06": 0.04, "DD-r²SCAN": 0.07, "r²SCAN": 0.01}]}, {"quantity": "the classical barrier to capturing a hole, in eV, where the level is in the gap and the curves give one under 2.5", "methods_and_checks": ["DFT, in supercells of 120 to 224 sites, with the screened hybrid HSE06, r²SCAN with 1/ε∞ of exact exchange (DD-r²SCAN), the middle-range hybrid HISS and plain r²SCAN. Each has its own band edges and its own curves, along the line between the two charges' minima. A small v is a vacancy. These missed their lab check: half of 16 in HSE06 were 0.12 to 2.3 eV where the measured activation energy is under 0.09, so a high one doesn't show that the real capture is slow."], "members": [{"member": "(+2/+1)", "note": "Its own record has further notes. In Au_Si–F_i(+2), Au has left its site. In Au_Si–F_i(+1), Au has left its site.", "HSE06": 0.0, "DD-r²SCAN": 0.0, "HISS": 0.02}, {"member": "(+1/0)", "note": "Its own record has further notes. In Au_Si–F_i(+1), Au has left its site. In Au_Si–F_i(0), Au has left its site. HSE06's, DD-r²SCAN's and HISS's rest on an extended curve."}, {"member": "(0/-1)", "note": "Its own record has further notes. In Au_Si–F_i(0), Au has left its site. HSE06's is not found, as too few points count."}]}]}